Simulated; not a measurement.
{"step": "SiBrI3* → SiBrI2* + I*", "face": "C49-TiSi₂(021)", "about": "Part of a network of reactions for the thermal atomic layer deposition of TiSi2 on itself. The slab was cut from the crystal at rev-vdW-DF2's lattice (a = 3.537, b = 13.585, c = 3.572 Å), and is 8.6 Å thick, with its lowest 56% of atoms held and Si outermost. In rev-vdW-DF2 it had the lowest surface energy, by only 0.1%, of 34 endings of 9 low-index faces that aren't polar, each in its smallest cell, at chemical potentials midway between those of the film's equilibria with its two neighbouring solids. In rev-vdW-DF2's tests of this slab with Cl, CO and an adatom, a finer k-mesh than the energies' moved an energy of adsorption by up to 0.010 eV (0.7%), a wider cell (where the site was the same) by 0.01 eV (0.8%), and more held layers by 0.04 eV (3.3%), where the percentages are of those energies' mean size. By rev-vdW-DF2's static energies this ending would take up more Si even at the film's Si-poor limit, so a lone fragment here binds to a face that would probably be partly covered. The solid TiSi2 of a cycle's reactions is the usual form, against which this one's static energy is -0.015 eV an atom in rev-vdW-DF2. The film is taken to be this form of the crystal, though it may grow in another, or be amorphous.", "method": "Plane-wave PAW DFT in our DFT code. rev-vdW-DF2 made the structures and vibrations, from starts that learned potentials proposed, and r²SCAN+rVV10, optB88-vdW and RPBE are single points on those structures. optB88-vdW is close kin to rev-vdW-DF2, so their agreement shows little, and RPBE has no dispersion, so it binds large fragments too weakly. A star marks what is adsorbed. Each fragment is alone in its cell on a clean face, where a film that grows is crowded and rough. Energies are electronic, with no zero-point energy unless they say so. The slab is Ti30Si60, with its lowest 50 atoms held, in a cell of 1.36 nm² by 27.5 Å, with a dipole correction. Its k-mesh is 2×2 shifted for structures and 3×3 for energies, which are extrapolated from a Gaussian smearing of 0.2 eV. Each energy had a search for lower electronic states. rev-vdW-DF2's also tested for a magnet, and the other methods have spin only where it found one. Wavenumbers are with the slab held still, so by the reduced mass the stretch of a bond to one of its atoms is too low, by up to about half where that atom is much the lighter. Reactants and products are each at their lowest found, and apart, from runs that aren't among those timed here. For a metal complex that any cycle doses, a whole silane, H2, O2, O3 and N2O, that is only among the forms in which it lands from the gas. Free molecules and solids were relaxed in rev-vdW-DF2 too, in cells and meshes of their own, and each method has one cutoff for them and the slab. Atoms count as bonded within 1.22 times the sum of their covalent radii plus 0.1 Å, and hollows of different stacking aren't told apart.", "search": "The learned potential PET-MAD began 18 scans and 40 guesses with the bonds half made, and refined the lowest, which it also tried at 24 other places. Another learned potential climbed from 32 copies of the lowest tops. DFT tried 4 of the lowest paths, and a lower one may exist. Moves between sites and conformers are taken to be faster than the step. One calculator jumped between all these structures, which is the likely cause of any warning on its trajectory's energy.", "known_errors": ["Against 15 barriers of small molecules on Ru, Rh, Ir and NiAl, derived from measurements (three are those of functionals that match molecular beams, one of them RPBE), the mean absolute error was 0.41 eV (46% of the mean size) in rev-vdW-DF2, 0.50 (55%) in r²SCAN+rVV10, 0.35 (39%) in optB88-vdW and 0.16 (18%) in RPBE. On average rev-vdW-DF2 put the 7 from the gas 0.56 eV (77%) too low, the 5 splittings on the surface 0.29 eV (31%) too low and the 3 recombinations 0.28 eV (22%) too high. In rev-vdW-DF2, 29 differences between them of over 0.2 eV (0.87 on average) were 58% off, and 86% had the right sign. So rev-vdW-DF2 missed our pass mark (0.2 eV and 25%, with differences under 50% off and 85% right in sign). RPBE met it. Trends between faces are barely tested. No measured case had a halogen, a precursor or a large ligand, or was on Mo or a silicide.", "A random 162 steps were searched again on PET-MAD alone, about three times as hard and from another seed. In rev-vdW-DF2 its top was over 0.1 eV lower (about 14% of a typical barrier) in 24, and that much higher in 11. Only 10 of the lower ones were converged saddles that lead to the products, and those were at most 0.5 eV lower.", "As a test of the program alone, VASP made r²SCAN+rVV10 single points on the same structures for 1099 steps of smaller fragments without spin. Its barriers differed from our DFT code's by a mean 0.004 eV (0.6% of their mean size), and by at most 0.03."], "outcome": "On the lowest proposed path DFT found no saddle, and its start relaxed straight to the products. The top is no stationary point: DFT relaxed it with its reacting coordinates held where PET-MAD's path was highest, and with springs on any other bond within the adsorbate that was about to part.", "in_rev-vdW-DF2": {"apart": {"SiBrI3*": "no bond to the slab", "SiBrI2*": "Si to 1 Si and 1 Ti; I to 1 Si and 2 Ti; I to 1 Si and 1 Ti", "I*": "I to 1 Si and 1 Ti"}, "along_the_path": {"top": {"eV_against_the_top_on_the_structures_mesh": 0.0, "parting_Si2–I3_Å": 2.74, "bonded": "I to 1 Si and 1 Ti"}, "after": {"eV_against_the_top_on_the_structures_mesh": -0.3, "parting_Si2–I3_Å": 3.53, "bonded": "I to 1 Si and 1 Ti; I to 1 Si (×2)"}}, "at_the_top": {"bonds_to_the_slab_Å": {"I3–Si(s)": [2.75], "I3–Ti(s)": [2.92]}, "own_bonds_Å": {"Br1–Si2": 2.25, "Si2–I3": 2.74, "Si2–I4": 2.54, "Si2–I5": 2.54}, "bader_charge_e": -0.32, "bader_charges_e": {"Br1": -0.61, "Si2": 1.24, "I3": -0.24, "I4": -0.35, "I5": -0.36}, "work_function_eV": {"clean": 4.95, "with_it": 5.04}, "d_band_centre_of_the_bonded_atoms_when_clean_eV": 1.01, "largest_move_of_a_slab_atom_Å": 0.25, "wavenumbers_cm-1": "7 12 16 25 28 42 61 64 68 77 98 114 302 316 403", "structure_Å": "Br1 0.00 0.00 5.71; Si2 0.45 0.51 3.56; I3 -0.94 -1.03 1.77; I4 -0.08 2.97 3.20; I5 2.95 0.27 3.21; Ti(s) -0.22 -0.19 -0.92; Si(s) -2.05 -2.29 -0.40"}}, "notes": ["SiBrI3* is taken as it lands from the gas, with no full bond from its Si to the slab. A form with one may be much lower, and may be the one in which it lands on another face.", "In RPBE the reactant lies above the free molecule at this structure, so that method's rates here mean little.", "In rev-vdW-DF2, r²SCAN+rVV10, optB88-vdW the top lies below the reactants or the products, so the barrier is at least the rise to the higher of those."], "doubts": ["Some of these results are doubtful; see the notes after them."], "notes_on_the_results": {"doubts": ["SiBrI2* moves an atom of the slab by 1.19 Å, so it doesn't simply lie on the face as that was cut."]}, "run_times": ["a search for a fragment's poses with the learned potential PET-MAD (95 atoms): 533 s on 16 vCPUs (Intel Xeon).", "a search for a step's saddles with the learned potential PET-MAD (95 atoms): 1,438 s on 16 vCPUs (Intel Xeon).", "rev-vdW-DF2 search for a saddle and its ends in our DFT code, with the learned potential PET-MAD choosing the steps, 2 runs (95 atoms): 332 to 868 s each on 16 vCPUs (AMD EPYC, Intel Xeon).", "rev-vdW-DF2 relaxation of a slab in our DFT code (90 atoms): 52 s on 16 vCPUs (Intel Xeon).", "rev-vdW-DF2 single point on a slab in our DFT code, with a search for lower electronic states, 3 runs (90 to 95 atoms): 22 to 345 s each on 16 vCPUs (AMD EPYC).", "r²SCAN+rVV10 single point on a slab in our DFT code, with a search for lower electronic states, 2 runs (90 to 95 atoms): 124 to 239 s each on 16 vCPUs (AMD EPYC, Intel Xeon).", "optB88-vdW single point on a slab in our DFT code, with a search for lower electronic states, 2 runs (90 to 95 atoms): 68 to 79 s each on 16 vCPUs (Intel Xeon).", "RPBE single point on a slab in our DFT code, with a search for lower electronic states, 2 runs (90 to 95 atoms): 38 to 48 s each on 16 vCPUs (AMD EPYC).", "searches for saddles and their ends with a learned potential, and not DFT (95 atoms): 22 s on one shared H100.", "rev-vdW-DF2 force constants of an adsorbate by finite differences in our DFT code (95 atoms): 777 s on 16 vCPUs (Intel Xeon)."]}